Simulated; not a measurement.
{"formula": "LaScO3", "space_group": "P6_3/mmc", "property": "orbital make-up of the electronic states", "method": {"name": "r²SCAN, with Löwdin's projections of the states", "program": "our DFT code", "known_error": "In our tests on 61 crystals, our DFT code and VASP agreed within 0.05 eV on a centre and 1 point on a share nine times in ten, but another choice of orbitals often changes a share by 10 to 60% of itself, and typically moves a centre by 0.1 eV, or by 0.3 for an early metal's d and 0.7 for a metal's p."}, "notes": ["Our DFT code projects the states on free atoms' orbitals, made orthogonal by Löwdin's method, and our own script averages over energy, so counts and shares are approximate.", "A shell's centre is the mean energy of the middle 80% of its filled states, over all its element's atoms, and its marks are the means around their 10% and 90% points. Its count includes its share of the bonds, so a formally empty shell has one too.", "What a shell has below the lowest energy that is counted, as in the 2s bands of N, O and F, is left out, so its count can be short.", "Energies are from the valence-band top, and states are counted down to −12 eV. A shell may have gaps between its marks, so its centre is a mean and needn't be a level. Weight in a distant band can pull a mark far out, and the centre too.", "The shares of the highest filled and the lowest empty state are means over any states that are degenerate with them. Those within 0.3 eV can differ, since a flatter band nearby can outweigh that state.", "The rest of the states lies in shells that aren't named, such as most elements' outer s, or in no orbital, as between the atoms. Most metals' empty p shells aren't projected on, so their neighbours' counts and shares take in part of that weight.", "The d shells of La and Sc are wide enough to take in part of the neighbours' states, so their weight in the filled states can be too high.", "The f shell of La is empty in the free atom, so its count is mixed in from other states, and its weight in the filled states depends much on the projection.", "The remaining notes are on the crystal's structure and ground state.", "The gap in r²SCAN is typically 20 to 30% too narrow, by our tests."], "values": {"filled_shells": {"La 5d": {"electrons_per_atom": 1.1, "centre_eV": -2.08, "lower_mark_eV": -2.8, "upper_mark_eV": -0.9}, "La 4f": {"electrons_per_atom": 0.2, "centre_eV": -0.98, "lower_mark_eV": -2.2, "upper_mark_eV": -0.3}, "Sc 3d": {"electrons_per_atom": 1.2, "centre_eV": -2.09, "lower_mark_eV": -2.7, "upper_mark_eV": -1.1}, "O 2p": {"electrons_per_atom": 4.9, "centre_eV": -1.59, "lower_mark_eV": -2.6, "upper_mark_eV": -0.4}}, "shares_within_0.3_eV_of_the_valence_band_top_percent": {"O 2p": 92, "La 4f": 2, "La 5d": 1, "the rest": 4}, "shares_within_0.3_eV_of_the_conduction_band_bottom_percent": {"Sc 3d": 87, "O 2p": 4, "La 5d": 3, "La 4f": 2, "the rest": 4}, "shares_of_the_highest_filled_state_percent": {"O 2p": 94, "La 4f": 2, "La 5d": 1, "the rest": 4}, "shares_of_the_lowest_empty_state_percent": {"Sc 3d": 89, "La 5d": 3, "O 2p": 3, "La 4f": 2, "the rest": 3}}, "structure": {"cell": {"a": 3.759, "c": 12.324}, "sites": [["La", "2a", 0, 0, 0], ["Sc", "2c", "1/3", "2/3", 0.25], ["O", "2b", 0, 0, 0.25], ["O", "4f", "1/3", "2/3", 0.0859]], "relaxed_in": "r²SCAN", "starting_structure": "a calculated one from the Alexandria database"}, "ground_state": {"method": "r²SCAN", "program": "our DFT code", "energy_above_hull_meV_per_atom": 105, "magnetic_order": "none"}, "notes_on_the_results": {"notes": ["The remaining notes are on the crystal's structure and ground state.", "The crystal lies 105 meV per atom above another structure of this formula, a measured one (COD 1532823) in space group Pnma."]}, "run_times": {"this_property": ["Our DFT code, r²SCAN single point with density of states (10 atoms, 192 k-points, 1,445-point k-mesh for the density of states): 8 s on 16 vCPUs (AMD EPYC)."]}}